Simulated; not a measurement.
{"formula": "Ac2HfN2Se2", "space_group": "I4/mmm", "property": "effective masses", "method": {"name": "r²SCAN without spin–orbit coupling or phonons, as the bare bands' conductivity masses, averaged over each edge's carriers at 300 K", "program": "The DFT code and BoltzTraP2 26.3.1", "known_error": "In our tests against HSE06 with spin–orbit coupling, r²SCAN's mean masses were 8% off for the electrons of 12 semiconductors and 13% off for the holes of nine, which were mostly too light."}, "notes": ["A carrier's mass is the harmonic mean over directions.", "The distance to the next band is the least at one k-point, among the states within 0.1 eV of the edge.", "Spin–orbit coupling on its heavy atoms can change the masses markedly.", "Spin–orbit coupling splits a degenerate valence top, and can make the holes' density-of-states mass lighter.", "Coordinates of k are in the reciprocal axes of the conventional cell.", "The remaining notes are on the crystal's structure and ground state.", "The gap in r²SCAN is typically 20 to 30% too narrow, by our tests.", "With spin–orbit coupling a gap in r²SCAN is usually too narrow, so it needn't be nearer the real one than the gap without."], "structure": {"cell": {"a": 4.355, "c": 15.842}, "sites": [["Ac", "4e", 0, 0, 0.3854], ["Hf", "2a", 0, 0, 0], ["N", "4c", 0, 0.5, 0], ["Se", "4e", 0, 0, 0.1749]], "relaxed_in": "r²SCAN", "starting_structure": "a calculated one from the Alexandria database"}, "values": {"electron_mass_mₑ": 0.36, "electron_masses_by_direction_mₑ": {"in the ab plane": 0.25, "along c": 2.2}, "electron_density_of_states_mass_mₑ": 0.92, "effective_density_of_conduction_states_at_300_K_per_cm3": 2.2e+19, "conduction_bottom_at": "zone-boundary point k = (0, 0, 1)", "distance_to_the_next_conduction_band_eV": 0.0, "hole_mass_mₑ": 0.5, "hole_masses_by_direction_mₑ": {"in the ab plane": 0.36, "along c": 2.3}, "hole_density_of_states_mass_mₑ": 0.97, "effective_density_of_valence_states_at_300_K_per_cm3": 2.4e+19, "valence_top_at": "Γ", "distance_to_the_next_valence_band_eV": 0.0}, "ground_state": {"method": "r²SCAN", "program": "dft", "energy_above_hull_meV_per_atom": 3, "magnetic_order": "none"}, "notes_on_the_results": {"notes": ["Two bands meet at the valence top, to within 5 meV."]}, "run_times": {"this_property": ["r²SCAN single point with band energies, 3 runs (7 atoms, 64 k-points): from 20 s (bands at 48 k-points) to 49 s (bands at 197 k-points) on 4 vCPUs (Intel Xeon), summing to 1.8 min.", "r²SCAN single point with band energies, 3 runs (7 atoms, 64 k-points): from 10 s (bands at 247 k-points) to 21 s (bands at 320 k-points) on 16 vCPUs (Intel Xeon), summing to 46 s.", "BoltzTraP2, band interpolation and Boltzmann transport (7 atoms, 6 bands, 590 irreducible k-points): 23 s on 4 vCPUs (AMD EPYC).", "Together these used 21 vCPU-minutes."]}}